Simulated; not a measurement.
{"formula": "Li10B14O25Cl2", "space_group": "F23", "property": "Seebeck coefficient against doping and temperature", "of": {"carriers": "holes"}, "method": {"name": "Boltzmann equation at a constant relaxation time, on HSE06's bands with spin–orbit coupling, as our own script fitted them to its levels and r²SCAN's", "program": "The DFT code and BoltzTraP2 26.3.1", "known_error": "In our only tests with gaps over 1 eV in r²SCAN, on three oxides and TiCoSb, whose gaps reach 2.2 eV, it fell short of all 14 measured coefficients, typically by a third."}, "notes": ["BoltzTraP2 interpolated the bands from 13 k-points that symmetry leaves distinct, and misses further points near the edges by about 4 meV.", "Each mass is that of one parabolic band with as many holes and the same conductivity or Seebeck coefficient.", "While one sign of carrier conducts, the coefficient depends on how the relaxation time changes with energy, and not on its length. The second set of values has scattering in proportion to the density of states, which in doped crystals missed measurements by more, nearly always falling short, and sometimes had the wrong sign.", "Doping only moves the Fermi level in the static crystal's bands, which is crude at 10²¹ per cm³. Phonon drag and polarons are left out, and whether the crystal can be so doped or so heated isn't calculated.", "The remaining notes are on the crystal's structure and ground state.", "The gap in r²SCAN is typically 20 to 30% too narrow, by our tests."], "caution": "Some of these results are doubtful; see the notes after them.", "structure": {"cell": {"a": 12.093}, "sites": [["Li", "16e", 0.1153, 0.1153, 0.1153], ["Li", "24f", 0.2929, 0, 0], ["B", "16e", 0.3309, 0.3309, 0.3309], ["B", "16e", 0.8507, 0.8507, 0.8507], ["B", "24g", 0.5007, 0.25, 0.25], ["O", "4c", 0.25, 0.25, 0.25], ["O", "48h", 0.0677, 0.1507, 0.7719], ["O", "48h", 0.0702, 0.2316, 0.3477], ["Cl", "4a", 0, 0, 0], ["Cl", "4b", 0.5, 0.5, 0.5]], "relaxed_in": "r²SCAN", "starting_structure": "a calculated one from the Materials Project"}, "values": {"net_doping_per_cm3": [1e+18, 1e+19, 1e+20, 1e+21], "seebeck_coefficient_microvolt_per_K": {"300 K": [852, 654, 456, 257], "600 K": [902, 704, 505, 307], "900 K": [931, 732, 534, 335]}, "seebeck_coefficient_with_scattering_by_density_of_states_microvolt_per_K": {"300 K": [829, 631, 433, 239], "600 K": [914, 716, 518, 321], "900 K": [961, 763, 564, 367]}, "conductivity_over_relaxation_time_1e18_per_ohm_m_s": {"300 K": [0.0018, 0.018, 0.18, 1.7], "600 K": [0.0012, 0.012, 0.12, 1.2], "900 K": [0.00099, 0.0099, 0.099, 0.97]}, "fermi_level_below_the_valence_band_top_eV": {"300 K": [-0.21, -0.15, -0.09, -0.02], "600 K": [-0.46, -0.34, -0.22, -0.1], "900 K": [-0.72, -0.54, -0.36, -0.18]}, "conductivity_mass_in_electron_masses": {"300 K": [16, 16, 16, 17], "600 K": [23, 23, 23, 24], "900 K": [28, 28, 29, 29]}, "seebeck_mass_in_electron_masses": {"300 K": [16, 16, 16, 15], "600 K": [12, 12, 12, 12], "900 K": [9.8, 9.9, 9.8, 9.7]}, "highest_power_factor_over_relaxation_time_1e10_W_per_m_K2_s": {"300 K": 11, "600 K": 11, "900 K": 11}, "doping_at_that_power_factor_per_cm3": {"300 K": 1e+21, "600 K": 1e+21, "900 K": 1e+21}, "seebeck_coefficient_at_that_power_factor_microvolt_per_K": {"300 K": 257, "600 K": 307, "900 K": 335}, "gap_of_these_bands_eV": 8.29}, "ground_state": {"method": "r²SCAN", "program": "dft", "energy_above_hull_meV_per_atom": 0, "magnetic_order": "none"}, "notes_on_the_results": {"notes": ["The holes are so heavy that they may hop rather than move in bands, which the calculation assumes.", "The bands are r²SCAN's, corrected by a fit to HSE06's own levels at 20 k-points. Near the edges the fit misses a point that is left out of it by about 8 meV, on average.", "The bands have a gap of 8.29 eV, against a gap of 7.06 eV in r²SCAN with spin–orbit coupling.", "Within 0.3 eV of their top, the valence bands have maxima at Γ (one valley, shared by 5 bands), at Γ (one valley, shared by 2 bands, 0.05 eV lower), at Γ (one valley, 0.07 eV lower), at a point near k = (0.27, 0, 0) (one valley, 0.19 eV lower) and further off at other points. Here k is in the reciprocal axes of the conventional cell. Near the valence band's top the fit misses one of HSE06's own levels by 30 meV, so a valley there may be only the fit's, and the holes' masses and coefficients may be well off. Valleys with a barrier of under 15 meV between them count as one.", "The highest power factor is sought among the dopings of 10¹⁷ to 10²¹ per cm³ that give the coefficient the carriers' own sign, and leave the Fermi level within 0.5 eV of the gap. At 300, 600 and 900 K it is still rising at one of those limits."]}, "run_times": {"this_property": ["r²SCAN+SOC single point with band energies, 3 runs (51 atoms, 3×3×3 k-mesh): from 9 s (bands at 3 k-points) to 32 s (bands at 31 k-points) on 16 vCPUs (AMD EPYC), summing to 56 s.", "Gaussian-process model of a hybrid's correction to the bands, 3 runs: 1 s each on 4 vCPUs (Intel Xeon), summing to 3 s.", "HSE06+SOC single point with band energies, 2 runs (51 atoms, 2×2×2 k-mesh, light settings): 4.0 min (bands at 8 k-points) and 5.4 min (bands at 9 k-points) on 32 vCPUs (Intel Xeon).", "BoltzTraP2, band interpolation and Boltzmann transport (51 atoms, 56 bands, 13 irreducible k-points): 9 s on 4 vCPUs (Intel Xeon).", "BoltzTraP2, band interpolation and search for valleys (51 atoms, 56 bands, 13 irreducible k-points): 2 s on 4 vCPUs (Intel Xeon).", "Together these used 5.3 vCPU-hours."]}}